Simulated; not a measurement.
{"formula": "TlGd(CO3)2", "space_group": "C2/c", "property": "electric field gradients and quadrupole couplings", "method": {"name": "r²SCAN", "program": "dft", "known_error": "In our tests on 74 crystals, none a known magnet or with a U, 83 quadrupole couplings lay typically 10% from the measured ones, but small ones can be far off, and in four salts with nearly degenerate d orbitals Fe's Mössbauer splittings were mostly 1.6 to 3 times too large."}, "notes": ["The gradients are for atoms at rest. Vzz is the tensor's principal value of largest size. A coupling is the size of eQVzz/h, for the isotope's tabulated quadrupole moment Q (Stone, IAEA, INDC(NDS)-0833, 2021). A site's number counts its element's sites in the structure's order.", "Spin–orbit coupling is left out, which can move the gradients at and beside Tl and Gd. In our tests it moved some heavy elements' by next to nothing, and Bi's in Bi₂Se₃ by over half.", "The gradient at Gd is less sure than the known error says: in our tests on three metals, Gd's was 0.4 to 1.6 times the measured one.", "We haven't compared a gradient at Tl with measurement, so the known error doesn't cover it.", "The gradients are those of the magnetic state, whose order, uneven filling of the orbitals or slight distortion can give a site a gradient or an asymmetry that the structure's symmetry forbids. Where it makes a site's atoms differ, the largest is given. An NQR line leaves out the hyperfine field of that order, which would split it.", "The remaining notes are on the crystal's structure and ground state.", "The gap in r²SCAN is typically 20 to 30% too narrow, by our tests.", "With spin–orbit coupling a gap in r²SCAN is usually too narrow, so it needn't be nearer the real one than the gap without.", "r²SCAN can choose the wrong magnetic order, or give one to a crystal that really has none."], "caution": "Some of these results are doubtful; see the notes after them.", "values": {"sites": {"Tl": {"Vzz_1e21_V_per_m2": -4.75, "asymmetry": 0.84}, "Gd": {"Vzz_1e21_V_per_m2": -10.0, "asymmetry": 0.8, "isotope": "155Gd", "quadrupole_coupling_size_MHz": 307, "highest_NQR_line_MHz": 169}, "C": {"Vzz_1e21_V_per_m2": 2.85, "asymmetry": 0.21}, "O1": {"Vzz_1e21_V_per_m2": 12.1, "asymmetry": 0.63, "Vzz_axis": "towards a neighbouring C", "isotope": "17O", "quadrupole_coupling_size_MHz": 7.48, "highest_NQR_line_MHz": 2.11}, "O2": {"Vzz_1e21_V_per_m2": -12.7, "asymmetry": 0.89, "Vzz_axis": "at 90° to its shortest bond (to C)", "isotope": "17O", "quadrupole_coupling_size_MHz": 7.85, "highest_NQR_line_MHz": 2.12}, "O3": {"Vzz_1e21_V_per_m2": 10.8, "asymmetry": 0.92, "Vzz_axis": "towards a neighbouring C", "isotope": "17O", "quadrupole_coupling_size_MHz": 6.71, "highest_NQR_line_MHz": 1.8}}}, "structure": {"cell": {"a": 8.849, "b": 9.452, "c": 7.11, "beta": 111.29}, "sites": [["Tl", "4e", 0, 0.1092, 0.25], ["Gd", "4e", 0, 0.5992, 0.25], ["C", "8f", 0.2273, 0.3779, 0.2519], ["O", "8f", 0.0854, 0.3812, 0.1062], ["O", "8f", 0.1719, 0.22, 0.7342], ["O", "8f", 0.2433, 0.0211, 0.6186]], "relaxed_in": "r²SCAN", "starting_structure": "a guess, made by putting other elements into another crystal's structure, and relaxing or resizing it with learned potentials"}, "ground_state": {"method": "r²SCAN", "program": "dft", "energy_above_hull_meV_per_atom": 0, "magnetic_order": "antiferromagnetic", "kind_of_order_is_decided_in_this_method": false}, "notes_on_the_results": {"notes": ["By Löwdin's projections, O1's p orbital along the axis of Vzz holds 1.42 electrons, and the two across it 1.72 each on average; O2's p orbital along the axis of Vzz holds 1.82 electrons, and the two across it 1.53 each on average; O3's p orbital along the axis of Vzz holds 1.43 electrons, and the two across it 1.70 each on average. These counts move charge from anions to cations, so they compare only between sites with like neighbours, and to about 0.03 electron. In our tests such counts followed large changes of a gradient, but not always those of about 10%.", "Where the asymmetry is near 1, Vzz's sign and axis say little.", "The remaining notes are on the crystal's structure and ground state.", "The magnetic order is undecided, since the lowest states are too close to rank with confidence."]}, "run_times": {"this_property": ["r²SCAN single point with electric field gradients (20 atoms, 144 k-points, spin-polarised): 51 s on 16 vCPUs (Intel Xeon).", "r²SCAN single point (20 atoms, 144 k-points, spin-polarised): 76 s on 16 vCPUs (Intel Xeon).", "Together these used 34 vCPU-minutes."]}}